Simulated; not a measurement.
{"formula": "SrCrOsO6", "space_group": "P312", "property": "a calculation that gave no result", "of": {"calculation": "a fit to the energies of spin orders", "settings": {"transition": "Néel"}}, "method": {"name": "a fit to the energies of spin orders, for the crystal as relaxed in r²SCAN", "program": "The DFT code for the ground state"}, "notes": ["The remaining notes are on the crystal's structure and ground state.", "The ground state's two gaps alone don't show whether spin–orbit coupling has inverted the bands.", "With spin–orbit coupling a gap in r²SCAN is usually too narrow, unless the bands are inverted, so it needn't be nearer the real one than the gap without.", "The magnetic orders were compared without spin–orbit coupling, which is strong on Os, and can change which is lowest.", "r²SCAN can choose the wrong magnetic order, or give one to a crystal that really has none."], "caution": "The crystal's structure or ground state is in some doubt; see the notes after the results.", "structure": {"cell": {"a": 5.126, "c": 5.294}, "sites": [["Sr", "1a", 0, 0, 0], ["Cr", "1d", "1/3", "2/3", 0.5], ["Os", "1f", "2/3", "1/3", 0.5], ["O", "6l", 0.3899, 0.0038, 0.701]], "relaxed_in": "r²SCAN", "starting_structure": "a calculated one from the Open Quantum Materials Database"}, "ground_state": {"method": "r²SCAN", "program": "dft", "energy_above_hull_meV_per_atom": 66, "magnetic_order": "antiferromagnetic"}, "notes_on_the_results": {"notes": ["The calculation in r²SCAN gave no ordering temperature. The couplings were to be fitted to the energies of collinear orders. 14 runs were made, in cells of up to 18 atoms, of which 7 are left out, for moments that changed their sizes or directions. The k-meshes have 72 to 216 points. That leaves too few to fix the couplings, so there are no values. Spins that turn over or change size with their order don't follow a Heisenberg model.", "The remaining notes are on the crystal's structure and ground state.", "Without a U, the gap in r²SCAN of a compound with moments on an open d shell can be several times too narrow."]}, "run_times": {"this_calculation": ["r²SCAN single point, 6 runs (spin-polarised): from 16 s (9 atoms, 6×6×6 k-mesh) to 24 s (18 atoms, 108 k-points) on 4 vCPUs (AMD EPYC), summing to 1.9 min.", "r²SCAN single point, 8 runs (18 atoms, spin-polarised): from 9 s (90 k-points) to 36 s (72 k-points) on 16 vCPUs (Intel Xeon), summing to 2.4 min.", "Together these used 46 vCPU-minutes."]}}